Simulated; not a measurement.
{"material": "amorphous BTaO₄ on GaN", "family": "amorphous insulators on GaN and silicon carbide", "design": {"channel": "GaN", "host": "Ta", "guest": "B", "share": 0.5, "nitrogen": 0}, "what": "one periodic stack of amorphous BTaO₄ and GaN(0001), with two interfaces", "formula": "Ga120Ta19B19H18N120O85", "method": "Quenched from the melt with the learned potential PET-MAD, and partly relaxed in r²SCAN with the channel's inner planes held. The barriers use this stack's line-up, HSE06 edges for the channel, and dielectric-dependent PBE0 edges for the vibrating glass. The channel is two mirrored halves, whose backs are capped with hydrogen and face each other across a gap.", "check_against_measurements": {"summary": "Barriers for holes were compared with 18 photoemission values from three groups, mostly of simple oxides on GaN. A change of insulator within one group's values was 0.63 eV off, against 1.03 eV for predicting no change, but among the metal oxides alone it was hardly better than predicting no change. Barriers for electrons failed the same check (1.6 eV off, no better than no change), and oxynitrides, the interface's own dipole and the other properties are unchecked.", "properties": {"barrier for holes": {"bar": "missed, with an error in a change of 0.63 eV, where 0.5 was allowed and predicting no change gives 1.03", "least_change_taken_as_resolved": "0.65 eV"}}, "failed": {"barrier for electrons": "an error in a change of 1.63 eV, against a bar of 0.50 and 1.60 for predicting no change"}}, "known_limit": "Against 12 measured cases on GaN and SiC, ten of this method's conduction edges were within about 0.8 eV, as often high as low. MgO's was about 3 eV too low, and that of an oxide of Al and Ti 1.5 eV too high. So a change in the barrier for electrons between insulators was no better than predicting none.", "caveats": ["By our own rule, a cell is partly crystallised if its cations' strongest Bragg peak is over half a perfect crystal's. Glassy ones have 0.15 to 0.4 of it, and some lie between.", "The hybrid's gaps of these glasses can miss those of real films by about 2 eV either way. Silica's is 9.9 eV against a measured 8.9 (Afanas'ev and Stesmans, 2000), and MgO's barriers on GaN are 2.3 eV for holes and 0.1 for electrons, against a measured 1.2 and 2.8 (Supardan and colleagues, 2019)."], "against_photoemission": "This very pair wasn't compared. In the check's Ta₂O₅ on GaN, the insulator's conduction edge over the channel's valence edge is 0.78 eV above one group's measured value, and the barrier for holes is 0.44 eV above one group's measured value. This design may miss by another amount.", "quench_ps": 13.8, "partly_crystallised": false, "strongest_bragg_peak_of_the_cations": 0.232, "barriers_ev": {"electrons": 1.889, "holes": 1.48}, "r2scan_gap_at_one_k_point_ev": 2.407, "largest_force_left_ev_angstrom": 0.269, "structure_from_learned_potential": {"lattice_angstrom": [[9.567, 5.524, 0.0], [-9.567, 5.524, 0.0], [0.0, 0.0, 46.37]], "sites_fractional": [["Ga", 0.0033, 0.4989, 0.6044], ["Ga", 0.1707, 0.8401, 0.6055], ["Ga", 0.9983, 0.0006, 0.6033], ["Ga", 0.167, 0.3369, 0.6033], ["Ga", 0.3365, 0.6773, 0.6075], ["Ga", 0.3319, 0.1697, 0.6047], ["Ga", 0.5015, 0.4993, 0.6041], ["Ga", 0.6658, 0.8304, 0.6057], ["Ga", 0.5012, 0.0088, 0.604], ["Ga", 0.6668, 0.3311, 0.6043], ["Ga", 0.8335, 0.6627, 0.6052], ["Ga", 0.8346, 0.1627, 0.6037], ["N", 0.1686, 0.671, 0.5919], ["N", 0.3334, 0.0057, 0.59], ["N", 0.1652, 0.1693, 0.5903], ["N", 0.3357, 0.5076, 0.5928], ["N", 0.5024, 0.8391, 0.592], ["N", 0.5001, 0.3316, 0.5903], ["N", 0.6683, 0.6655, 0.5908], ["N", 0.8295, 0.9944, 0.5901], ["N", 0.6715, 0.1681, 0.5906], ["N", 0.8359, 0.4975, 0.5911], ["N", 0.9997, 0.8327, 0.5923], ["N", 0.9994, 0.3312, 0.59], ["Ga", 0.1675, 0.6675, 0.5497], ["Ga", 0.3332, 0.0009, 0.5487], ["Ga", 0.1668, 0.167, 0.5486], ["Ga", 0.3341, 0.502, 0.5497], ["Ga", 0.5005, 0.8339, 0.5497], ["Ga", 0.4999, 0.3327, 0.5488], ["Ga", 0.6673, 0.6668, 0.5492], ["Ga", 0.8322, 0.9987, 0.5487], ["Ga", 0.6673, 0.1669, 0.5488], ["Ga", 0.8337, 0.4995, 0.5492], ["Ga", 0.0, 0.8328, 0.5495], ["Ga", 0.9996, 0.333, 0.5486], ["N", 0.0, 0.5, 0.5353], ["N", 0.1667, 0.8333, 0.5353], ["N", 0.0, 0.0, 0.5353], ["N", 0.1667, 0.3333, 0.5353], ["N", 0.3333, 0.6667, 0.5353], ["N", 0.3333, 0.1667, 0.5353], ["N", 0.5, 0.5, 0.5353], ["N", 0.6667, 0.8333, 0.5353], ["N", 0.5, 0.0, 0.5353], ["N", 0.6667, 0.3333, 0.5353], ["N", 0.8333, 0.6667, 0.5353], ["N", 0.8333, 0.1667, 0.5353], ["Ga", 0.0, 0.5, 0.4931], ["Ga", 0.1667, 0.8333, 0.4931], ["Ga", 0.0, 0.0, 0.4931], ["Ga", 0.1667, 0.3333, 0.4931], ["Ga", 0.3333, 0.6667, 0.4931], ["Ga", 0.3333, 0.1667, 0.4931], ["Ga", 0.5, 0.5, 0.4931], ["Ga", 0.6667, 0.8333, 0.4931], ["Ga", 0.5, 0.0, 0.4931], ["Ga", 0.6667, 0.3333, 0.4931], ["Ga", 0.8333, 0.6667, 0.4931], ["Ga", 0.8333, 0.1667, 0.4931], ["N", 0.1667, 0.6667, 0.4793], ["N", 0.3333, 1.0, 0.4793], ["N", 0.1667, 0.1667, 0.4793], ["N", 0.3333, 0.5, 0.4793], ["N", 0.5, 0.8333, 0.4793], ["N", 0.5, 0.3333, 0.4793], ["N", 0.6667, 0.6667, 0.4793], ["N", 0.8333, 1.0, 0.4793], ["N", 0.6667, 0.1667, 0.4793], ["N", 0.8333, 0.5, 0.4793], ["N", 0.0, 0.8333, 0.4793], ["N", 1.0, 0.3333, 0.4793], ["Ga", 0.1667, 0.6667, 0.4371], ["Ga", 0.3333, 1.0, 0.4371], ["Ga", 0.1667, 0.1667, 0.4371], ["Ga", 0.3333, 0.5, 0.4371], ["Ga", 0.5, 0.8333, 0.4371], ["Ga", 0.5, 0.3333, 0.4371], ["Ga", 0.6667, 0.6667, 0.4371], ["Ga", 0.8333, 1.0, 0.4371], ["Ga", 0.6667, 0.1667, 0.4371], ["Ga", 0.8333, 0.5, 0.4371], ["Ga", 0.0, 0.8333, 0.4371], ["Ga", 1.0, 0.3333, 0.4371], ["N", 0.0, 0.5, 0.4232], ["N", 0.1667, 0.8333, 0.4232], ["N", 0.0, 0.0, 0.4232], ["N", 0.1667, 0.3333, 0.4232], ["N", 0.3333, 0.6667, 0.4232], ["N", 0.3333, 0.1667, 0.4232], ["N", 0.5, 0.5, 0.4232], ["N", 0.6667, 0.8333, 0.4232], ["N", 0.5, 0.0, 0.4232], ["N", 0.6667, 0.3333, 0.4232], ["N", 0.8333, 0.6667, 0.4232], ["N", 0.8333, 0.1667, 0.4232], ["Ga", 0.0, 0.5, 0.381], ["Ga", 0.1667, 0.8333, 0.381], ["Ga", 0.0, 0.0, 0.381], ["Ga", 0.1667, 0.3333, 0.381], ["Ga", 0.3333, 0.6667, 0.381], ["Ga", 0.3333, 0.1667, 0.381], ["Ga", 0.5, 0.5, 0.381], ["Ga", 0.6667, 0.8333, 0.381], ["Ga", 0.5, 0.0, 0.381], ["Ga", 0.6667, 0.3333, 0.381], ["Ga", 0.8333, 0.6667, 0.381], ["Ga", 0.8333, 0.1667, 0.381], ["N", 0.1667, 0.6667, 0.3672], ["N", 0.3333, 1.0, 0.3672], ["N", 0.1667, 0.1667, 0.3672], ["N", 0.3333, 0.5, 0.3672], ["N", 0.5, 0.8333, 0.3672], ["N", 0.5, 0.3333, 0.3672], ["N", 0.6667, 0.6667, 0.3672], ["N", 0.8333, 1.0, 0.3672], ["N", 0.6667, 0.1667, 0.3672], ["N", 0.8333, 0.5, 0.3672], ["N", 0.0, 0.8333, 0.3672], ["N", 1.0, 0.3333, 0.3672], ["H", 0.3333, 1.0, 0.3452], ["H", 0.1667, 0.1667, 0.3452], ["H", 0.3333, 0.5, 0.3452], ["H", 0.5, 0.8333, 0.3452], ["H", 0.6667, 0.6667, 0.3452], ["H", 0.6667, 0.1667, 0.3452], ["H", 0.8333, 0.5, 0.3452], ["H", 0.0, 0.8333, 0.3452], ["H", 1.0, 0.3333, 0.3452], ["Ga", 0.996, 0.4965, 0.0026], ["Ga", 0.1665, 0.8281, 0.0004], ["Ga", 0.0036, 0.9988, 0.0006], ["Ga", 0.1655, 0.3348, 0.0005], ["Ga", 0.3311, 0.6676, 0.9994], ["Ga", 0.3372, 0.1654, 0.9996], ["Ga", 0.4962, 0.4965, 0.9994], ["Ga", 0.6707, 0.8317, 0.0001], ["Ga", 0.5039, 0.9955, 0.0004], ["Ga", 0.6644, 0.329, 0.0003], ["Ga", 0.8367, 0.6608, 0.0003], ["Ga", 0.8327, 0.1623, 0.0068], ["N", 0.1627, 0.6608, 0.015], ["N", 0.3363, 0.9975, 0.0132], ["N", 0.1702, 0.1689, 0.013], ["N", 0.3313, 0.5011, 0.0136], ["N", 0.503, 0.8295, 0.0141], ["N", 0.4997, 0.3327, 0.0139], ["N", 0.6681, 0.6628, 0.0122], ["N", 0.837, 0.9948, 0.0155], ["N", 0.664, 0.1638, 0.0153], ["N", 0.829, 0.4931, 0.0153], ["N", 0.0011, 0.8314, 0.0137], ["N", 0.0006, 0.333, 0.0156], ["Ga", 0.1667, 0.6662, 0.0564], ["Ga", 0.334, 0.9998, 0.0555], ["Ga", 0.1675, 0.1672, 0.0556], ["Ga", 0.3333, 0.5008, 0.0556], ["Ga", 0.5004, 0.8328, 0.0559], ["Ga", 0.5, 0.3335, 0.0557], ["Ga", 0.6668, 0.6659, 0.0552], ["Ga", 0.8338, 0.9978, 0.057], ["Ga", 0.6649, 0.1666, 0.0569], ["Ga", 0.8324, 0.4989, 0.0566], ["Ga", 0.0003, 0.8329, 0.0558], ["Ga", 0.0014, 0.3346, 0.0572], ["N", 0.0, 0.5, 0.0698], ["N", 0.1667, 0.8333, 0.0698], ["N", 0.0, 0.0, 0.0698], ["N", 0.1667, 0.3333, 0.0698], ["N", 0.3333, 0.6667, 0.0698], ["N", 0.3333, 0.1667, 0.0698], ["N", 0.5, 0.5, 0.0698], ["N", 0.6667, 0.8333, 0.0698], ["N", 0.5, 0.0, 0.0698], ["N", 0.6667, 0.3333, 0.0698], ["N", 0.8333, 0.6667, 0.0698], ["N", 0.8333, 0.1667, 0.0698], ["Ga", 0.0, 0.5, 0.112], ["Ga", 0.1667, 0.8333, 0.112], ["Ga", 0.0, 0.0, 0.112], ["Ga", 0.1667, 0.3333, 0.112], ["Ga", 0.3333, 0.6667, 0.112], ["Ga", 0.3333, 0.1667, 0.112], ["Ga", 0.5, 0.5, 0.112], ["Ga", 0.6667, 0.8333, 0.112], ["Ga", 0.5, 0.0, 0.112], ["Ga", 0.6667, 0.3333, 0.112], ["Ga", 0.8333, 0.6667, 0.112], ["Ga", 0.8333, 0.1667, 0.112], ["N", 0.1667, 0.6667, 0.1258], ["N", 0.3333, 1.0, 0.1258], ["N", 0.1667, 0.1667, 0.1258], ["N", 0.3333, 0.5, 0.1258], ["N", 0.5, 0.8333, 0.1258], ["N", 0.5, 0.3333, 0.1258], ["N", 0.6667, 0.6667, 0.1258], ["N", 0.8333, 1.0, 0.1258], ["N", 0.6667, 0.1667, 0.1258], ["N", 0.8333, 0.5, 0.1258], ["N", 0.0, 0.8333, 0.1258], ["N", 1.0, 0.3333, 0.1258], ["Ga", 0.1667, 0.6667, 0.168], ["Ga", 0.3333, 1.0, 0.168], ["Ga", 0.1667, 0.1667, 0.168], ["Ga", 0.3333, 0.5, 0.168], ["Ga", 0.5, 0.8333, 0.168], ["Ga", 0.5, 0.3333, 0.168], ["Ga", 0.6667, 0.6667, 0.168], ["Ga", 0.8333, 1.0, 0.168], ["Ga", 0.6667, 0.1667, 0.168], ["Ga", 0.8333, 0.5, 0.168], ["Ga", 0.0, 0.8333, 0.168], ["Ga", 1.0, 0.3333, 0.168], ["N", 0.0, 0.5, 0.1818], ["N", 0.1667, 0.8333, 0.1818], ["N", 0.0, 0.0, 0.1818], ["N", 0.1667, 0.3333, 0.1818], ["N", 0.3333, 0.6667, 0.1818], ["N", 0.3333, 0.1667, 0.1818], ["N", 0.5, 0.5, 0.1818], ["N", 0.6667, 0.8333, 0.1818], ["N", 0.5, 0.0, 0.1818], ["N", 0.6667, 0.3333, 0.1818], ["N", 0.8333, 0.6667, 0.1818], ["N", 0.8333, 0.1667, 0.1818], ["Ga", 0.0, 0.5, 0.224], ["Ga", 0.1667, 0.8333, 0.224], ["Ga", 0.0, 0.0, 0.224], ["Ga", 0.1667, 0.3333, 0.224], ["Ga", 0.3333, 0.6667, 0.224], ["Ga", 0.3333, 0.1667, 0.224], ["Ga", 0.5, 0.5, 0.224], ["Ga", 0.6667, 0.8333, 0.224], ["Ga", 0.5, 0.0, 0.224], ["Ga", 0.6667, 0.3333, 0.224], ["Ga", 0.8333, 0.6667, 0.224], ["Ga", 0.8333, 0.1667, 0.224], ["N", 0.1667, 0.6667, 0.2378], ["N", 0.3333, 1.0, 0.2378], ["N", 0.1667, 0.1667, 0.2378], ["N", 0.3333, 0.5, 0.2378], ["N", 0.5, 0.8333, 0.2378], ["N", 0.5, 0.3333, 0.2378], ["N", 0.6667, 0.6667, 0.2378], ["N", 0.8333, 1.0, 0.2378], ["N", 0.6667, 0.1667, 0.2378], ["N", 0.8333, 0.5, 0.2378], ["N", 0.0, 0.8333, 0.2378], ["N", 1.0, 0.3333, 0.2378], ["H", 0.3333, 1.0, 0.2598], ["H", 0.1667, 0.1667, 0.2598], ["H", 0.3333, 0.5, 0.2598], ["H", 0.5, 0.8333, 0.2598], ["H", 0.6667, 0.6667, 0.2598], ["H", 0.6667, 0.1667, 0.2598], ["H", 0.8333, 0.5, 0.2598], ["H", 0.0, 0.8333, 0.2598], ["H", 1.0, 0.3333, 0.2598], ["O", 0.8481, 0.1425, 0.643], ["Ta", 0.5948, 0.1823, 0.6765], ["O", 0.2565, 0.0181, 0.9201], ["O", 0.9671, 0.9166, 0.8965], ["O", 0.0647, 0.9106, 0.84], ["O", 0.1893, 0.5999, 0.7956], ["O", 0.0126, 0.3935, 0.904], ["O", 0.8207, 0.6198, 0.644], ["O", 0.0949, 0.2436, 0.7375], ["O", 0.2994, 0.1998, 0.6429], ["O", 0.3527, 0.7324, 0.6466], ["O", 0.7581, 0.9165, 0.8585], ["O", 0.306, 0.4813, 0.813], ["B", 0.3743, 0.1182, 0.9365], ["O", 0.2168, 0.2379, 0.9154], ["Ta", 0.9652, 0.3053, 0.9404], ["O", 0.697, 0.6619, 0.8797], ["Ta", 0.8707, 0.7945, 0.8651], ["Ta", 0.9504, 0.5011, 0.8834], ["O", 0.4895, 0.047, 0.6424], ["O", 0.3458, 0.1671, 0.9603], ["O", 0.9326, 0.124, 0.922], ["O", 0.9316, 0.6661, 0.8674], ["O", 0.6555, 0.3195, 0.644], ["Ta", 0.3426, 0.87, 0.6672], ["Ta", 0.401, 0.3807, 0.8219], ["B", 0.0968, 0.3524, 0.7524], ["O", 0.5038, 0.1627, 0.9249], ["O", 0.1926, 0.773, 0.6955], ["O", 0.1253, 0.3437, 0.9606], ["O", 0.6189, 0.1363, 0.8197], ["B", 0.6339, 0.2367, 0.9385], ["B", 0.3892, 0.1416, 0.7222], ["O", 0.3275, 0.5438, 0.9122], ["O", 0.3434, 0.3668, 0.6971], ["B", 0.0836, 0.4153, 0.6576], ["O", 0.5178, 0.304, 0.8357], ["O", 0.4557, 0.9632, 0.7784], ["Ta", 0.1332, 0.0209, 0.8037], ["O", 0.5073, 0.4664, 0.6425], ["B", 0.9099, 0.5598, 0.9482], ["O", 0.3822, 0.2478, 0.736], ["Ta", 0.6588, 0.5054, 0.6655], ["O", 0.8412, 0.1569, 0.9675], ["B", 0.4051, 0.3705, 0.7234], ["O", 0.2103, 0.8837, 0.6436], ["O", 0.546, 0.9222, 0.8575], ["Ta", 0.0026, 0.4776, 0.7813], ["B", 0.5681, 0.5407, 0.877], ["O", 0.7421, 0.2186, 0.9269], ["Ta", 0.0669, 0.0613, 0.9236], ["O", 0.3295, 0.7063, 0.9615], ["Ta", 0.8544, 0.6651, 0.7884], ["O", 0.9931, 0.1427, 0.6821], ["O", 0.6517, 0.6542, 0.6844], ["Ta", 0.9312, 0.3996, 0.7117], ["O", 0.316, 0.8735, 0.829], ["O", 0.9874, 0.797, 0.7], ["O", 0.9138, 0.5616, 0.9187], ["O", 0.6554, 0.9357, 0.9025], ["B", 0.3728, 0.0058, 0.7666], ["O", 0.4268, 0.727, 0.8089], ["O", 0.3766, 0.032, 0.738], ["O", 0.0348, 0.485, 0.6427], ["Ta", 0.1406, 0.7678, 0.8443], ["B", 0.7405, 0.8749, 0.8285], ["O", 0.8603, 0.3534, 0.7489], ["B", 0.555, 0.5146, 0.7631], ["O", 0.7751, 0.2441, 0.6934], ["O", 0.3106, 0.829, 0.9213], ["O", 0.8689, 0.6363, 0.9626], ["O", 0.4921, 0.5158, 0.8527], ["O", 0.2428, 0.1992, 0.8249], ["B", 0.3072, 0.6019, 0.8056], ["O", 0.4859, 0.4228, 0.7855], ["O", 0.9365, 0.5996, 0.763], ["Ta", 0.3731, 0.4252, 0.9248], ["O", 0.9609, 0.5758, 0.7019], ["B", 0.0523, 0.7172, 0.6987], ["O", 0.0743, 0.4003, 0.6865], ["O", 0.1659, 0.0728, 0.6941], ["O", 0.1133, 0.5929, 0.8609], ["O", 0.6444, 0.7884, 0.644], ["Ta", 0.2103, 0.2331, 0.6719], ["B", 0.9305, 0.0996, 0.6546], ["O", 0.0728, 0.1198, 0.7804], ["O", 0.4539, 0.4793, 0.9613], ["O", 0.687, 0.6231, 0.7668], ["O", 0.0586, 0.3369, 0.7803], ["O", 0.4217, 0.1496, 0.6936], ["B", 0.0413, 0.1203, 0.7525], ["O", 0.7409, 0.5069, 0.8129], ["B", 0.2554, 0.8987, 0.9074], ["O", 0.7056, 0.8701, 0.9608], ["Ta", 0.9684, 0.956, 0.6996], ["O", 0.6853, 0.9217, 0.8095], ["O", 0.9591, 0.4715, 0.9608], ["O", 0.5499, 0.9996, 0.9612], ["Ta", 0.6962, 0.0086, 0.9403], ["O", 0.0132, 0.6749, 0.8141], ["O", 0.4856, 0.4936, 0.7372], ["O", 0.2788, 0.0215, 0.7842], ["Ta", 0.6962, 0.3258, 0.829], ["O", 0.1806, 0.8096, 0.9621], ["O", 0.9921, 0.0275, 0.6426], ["Ta", 0.5092, 0.9257, 0.8156], ["O", 0.109, 0.4696, 0.739], ["O", 0.1557, 0.349, 0.6447], ["B", 0.2744, 0.7796, 0.9493], ["O", 0.7829, 0.3658, 0.8665], ["O", 0.9823, 0.8614, 0.7852], ["B", 0.6893, 0.7773, 0.67], ["O", 0.5222, 0.4517, 0.9], ["O", 0.958, 0.997, 0.738], ["O", 0.6576, 0.3215, 0.9611], ["O", 0.1934, 0.8576, 0.882], ["O", 0.5122, 0.9835, 0.6894], ["O", 0.8775, 0.3779, 0.8102], ["O", 0.7942, 0.7861, 0.8255], ["B", 0.648, 0.9262, 0.8731], ["O", 0.7879, 0.8939, 0.6849], ["O", 0.0319, 0.0032, 0.9609], ["O", 0.6409, 0.3788, 0.6944]]}, "structure_after_r2scan": {"lattice_angstrom": [[9.567, 5.524, 0.0], [-9.567, 5.524, 0.0], [0.0, 0.0, 46.37]], "sites_fractional": [["Ga", 0.0013, 0.4975, 0.6036], ["Ga", 0.1707, 0.8374, 0.6049], ["Ga", 0.9965, 0.9969, 0.6032], ["Ga", 0.1657, 0.3364, 0.6041], ["Ga", 0.3356, 0.6721, 0.6067], ["Ga", 0.3308, 0.1697, 0.6046], ["Ga", 0.503, 0.4976, 0.6045], ["Ga", 0.6667, 0.8289, 0.6064], ["Ga", 0.5011, 0.0052, 0.6032], ["Ga", 0.664, 0.3277, 0.6041], ["Ga", 0.8342, 0.662, 0.6035], ["Ga", 0.8359, 0.1615, 0.6029], ["N", 0.1687, 0.6689, 0.5914], ["N", 0.3336, 0.0054, 0.5903], ["N", 0.1632, 0.1679, 0.5908], ["N", 0.3362, 0.5039, 0.5928], ["N", 0.5027, 0.8358, 0.592], ["N", 0.4988, 0.33, 0.5901], ["N", 0.6682, 0.6648, 0.5909], ["N", 0.8287, 0.9919, 0.5898], ["N", 0.6714, 0.1662, 0.5905], ["N", 0.833, 0.4945, 0.5906], ["N", 0.001, 0.8315, 0.5917], ["N", 0.0002, 0.3309, 0.5897], ["Ga", 0.1675, 0.6674, 0.5494], ["Ga", 0.3332, 0.0012, 0.5488], ["Ga", 0.1664, 0.1671, 0.5489], ["Ga", 0.334, 0.5012, 0.5497], ["Ga", 0.5008, 0.8335, 0.5497], ["Ga", 0.4997, 0.3326, 0.5487], ["Ga", 0.6669, 0.6669, 0.5491], ["Ga", 0.8319, 0.9982, 0.5486], ["Ga", 0.6675, 0.1669, 0.5487], ["Ga", 0.8332, 0.4989, 0.5488], ["Ga", 0.0004, 0.833, 0.5492], ["Ga", 0.0001, 0.333, 0.5484], ["N", 0.0, 0.5, 0.5353], ["N", 0.1667, 0.8333, 0.5353], ["N", 0.0, 0.0, 0.5353], ["N", 0.1667, 0.3333, 0.5353], ["N", 0.3333, 0.6667, 0.5353], ["N", 0.3333, 0.1667, 0.5353], ["N", 0.5, 0.5, 0.5353], ["N", 0.6667, 0.8333, 0.5353], ["N", 0.5, 0.0, 0.5353], ["N", 0.6667, 0.3333, 0.5353], ["N", 0.8333, 0.6667, 0.5353], ["N", 0.8333, 0.1667, 0.5353], ["Ga", 0.0, 0.5, 0.4931], ["Ga", 0.1667, 0.8333, 0.4931], ["Ga", 0.0, 0.0, 0.4931], ["Ga", 0.1667, 0.3333, 0.4931], ["Ga", 0.3333, 0.6667, 0.4931], ["Ga", 0.3333, 0.1667, 0.4931], ["Ga", 0.5, 0.5, 0.4931], ["Ga", 0.6667, 0.8333, 0.4931], ["Ga", 0.5, 0.0, 0.4931], ["Ga", 0.6667, 0.3333, 0.4931], ["Ga", 0.8333, 0.6667, 0.4931], ["Ga", 0.8333, 0.1667, 0.4931], ["N", 0.1667, 0.6667, 0.4793], ["N", 0.3333, 1.0, 0.4793], ["N", 0.1667, 0.1667, 0.4793], ["N", 0.3333, 0.5, 0.4793], ["N", 0.5, 0.8333, 0.4793], ["N", 0.5, 0.3333, 0.4793], ["N", 0.6667, 0.6667, 0.4793], ["N", 0.8333, 1.0, 0.4793], ["N", 0.6667, 0.1667, 0.4793], ["N", 0.8333, 0.5, 0.4793], ["N", 0.0, 0.8333, 0.4793], ["N", 1.0, 0.3333, 0.4793], ["Ga", 0.1667, 0.6667, 0.4371], ["Ga", 0.3333, 1.0, 0.4371], ["Ga", 0.1667, 0.1667, 0.4371], ["Ga", 0.3333, 0.5, 0.4371], ["Ga", 0.5, 0.8333, 0.4371], ["Ga", 0.5, 0.3333, 0.4371], ["Ga", 0.6667, 0.6667, 0.4371], ["Ga", 0.8333, 1.0, 0.4371], ["Ga", 0.6667, 0.1667, 0.4371], ["Ga", 0.8333, 0.5, 0.4371], ["Ga", 0.0, 0.8333, 0.4371], ["Ga", 1.0, 0.3333, 0.4371], ["N", 0.0, 0.5, 0.4232], ["N", 0.1667, 0.8333, 0.4232], ["N", 0.0, 0.0, 0.4232], ["N", 0.1667, 0.3333, 0.4232], ["N", 0.3333, 0.6667, 0.4232], ["N", 0.3333, 0.1667, 0.4232], ["N", 0.5, 0.5, 0.4232], ["N", 0.6667, 0.8333, 0.4232], ["N", 0.5, 0.0, 0.4232], ["N", 0.6667, 0.3333, 0.4232], ["N", 0.8333, 0.6667, 0.4232], ["N", 0.8333, 0.1667, 0.4232], ["Ga", 0.0, 0.5, 0.381], ["Ga", 0.1667, 0.8333, 0.381], ["Ga", 0.0, 0.0, 0.381], ["Ga", 0.1667, 0.3333, 0.381], ["Ga", 0.3333, 0.6667, 0.381], ["Ga", 0.3333, 0.1667, 0.381], ["Ga", 0.5, 0.5, 0.381], ["Ga", 0.6667, 0.8333, 0.381], ["Ga", 0.5, 0.0, 0.381], ["Ga", 0.6667, 0.3333, 0.381], ["Ga", 0.8333, 0.6667, 0.381], ["Ga", 0.8333, 0.1667, 0.381], ["N", 0.1667, 0.6667, 0.3672], ["N", 0.3333, 1.0, 0.3672], ["N", 0.1667, 0.1667, 0.3672], ["N", 0.3333, 0.5, 0.3672], ["N", 0.5, 0.8333, 0.3672], ["N", 0.5, 0.3333, 0.3672], ["N", 0.6667, 0.6667, 0.3672], ["N", 0.8333, 1.0, 0.3672], ["N", 0.6667, 0.1667, 0.3672], ["N", 0.8333, 0.5, 0.3672], ["N", 0.0, 0.8333, 0.3672], ["N", 1.0, 0.3333, 0.3672], ["H", 0.3333, 1.0, 0.3452], ["H", 0.1667, 0.1667, 0.3452], ["H", 0.3333, 0.5, 0.3452], ["H", 0.5, 0.8333, 0.3452], ["H", 0.6667, 0.6667, 0.3452], ["H", 0.6667, 0.1667, 0.3452], ["H", 0.8333, 0.5, 0.3452], ["H", 0.0, 0.8333, 0.3452], ["H", 1.0, 0.3333, 0.3452], ["Ga", 0.9954, 0.5, 0.0022], ["Ga", 0.1653, 0.8309, 0.0003], ["Ga", 0.0025, 0.0021, 0.0011], ["Ga", 0.1653, 0.3385, 0.9999], ["Ga", 0.3317, 0.6712, 0.9993], ["Ga", 0.336, 0.1702, 0.9992], ["Ga", 0.495, 0.5003, 0.9992], ["Ga", 0.6699, 0.8353, 0.0002], ["Ga", 0.5034, 0.9993, 0.0009], ["Ga", 0.664, 0.3322, 0.0004], ["Ga", 0.8358, 0.6637, 0.0004], ["Ga", 0.8325, 0.1665, 0.0067], ["N", 0.1626, 0.6641, 0.0148], ["N", 0.3352, 0.0017, 0.0128], ["N", 0.1695, 0.1726, 0.013], ["N", 0.3297, 0.504, 0.0138], ["N", 0.5027, 0.8329, 0.0143], ["N", 0.4992, 0.3362, 0.0138], ["N", 0.6677, 0.6661, 0.0122], ["N", 0.8365, 0.999, 0.0155], ["N", 0.6641, 0.1676, 0.0156], ["N", 0.8291, 0.496, 0.0153], ["N", 0.0007, 0.8345, 0.0138], ["N", 0.0014, 0.337, 0.0153], ["Ga", 0.1666, 0.6664, 0.0563], ["Ga", 0.3337, 0.0005, 0.0554], ["Ga", 0.1676, 0.1681, 0.0556], ["Ga", 0.3328, 0.501, 0.0556], ["Ga", 0.5003, 0.833, 0.056], ["Ga", 0.4999, 0.3339, 0.0556], ["Ga", 0.6666, 0.6662, 0.0552], ["Ga", 0.8337, 0.9984, 0.057], ["Ga", 0.665, 0.1671, 0.057], ["Ga", 0.8325, 0.4992, 0.0566], ["Ga", 0.0003, 0.8332, 0.0559], ["Ga", 0.0019, 0.3353, 0.057], ["N", 0.0, 0.5, 0.0698], ["N", 0.1667, 0.8333, 0.0698], ["N", 0.0, 0.0, 0.0698], ["N", 0.1667, 0.3333, 0.0698], ["N", 0.3333, 0.6667, 0.0698], ["N", 0.3333, 0.1667, 0.0698], ["N", 0.5, 0.5, 0.0698], ["N", 0.6667, 0.8333, 0.0698], ["N", 0.5, 0.0, 0.0698], ["N", 0.6667, 0.3333, 0.0698], ["N", 0.8333, 0.6667, 0.0698], ["N", 0.8333, 0.1667, 0.0698], ["Ga", 0.0, 0.5, 0.112], ["Ga", 0.1667, 0.8333, 0.112], ["Ga", 0.0, 0.0, 0.112], ["Ga", 0.1667, 0.3333, 0.112], ["Ga", 0.3333, 0.6667, 0.112], ["Ga", 0.3333, 0.1667, 0.112], ["Ga", 0.5, 0.5, 0.112], ["Ga", 0.6667, 0.8333, 0.112], ["Ga", 0.5, 0.0, 0.112], ["Ga", 0.6667, 0.3333, 0.112], ["Ga", 0.8333, 0.6667, 0.112], ["Ga", 0.8333, 0.1667, 0.112], ["N", 0.1667, 0.6667, 0.1258], ["N", 0.3333, 1.0, 0.1258], ["N", 0.1667, 0.1667, 0.1258], ["N", 0.3333, 0.5, 0.1258], ["N", 0.5, 0.8333, 0.1258], ["N", 0.5, 0.3333, 0.1258], ["N", 0.6667, 0.6667, 0.1258], ["N", 0.8333, 1.0, 0.1258], ["N", 0.6667, 0.1667, 0.1258], ["N", 0.8333, 0.5, 0.1258], ["N", 0.0, 0.8333, 0.1258], ["N", 1.0, 0.3333, 0.1258], ["Ga", 0.1667, 0.6667, 0.168], ["Ga", 0.3333, 1.0, 0.168], ["Ga", 0.1667, 0.1667, 0.168], ["Ga", 0.3333, 0.5, 0.168], ["Ga", 0.5, 0.8333, 0.168], ["Ga", 0.5, 0.3333, 0.168], ["Ga", 0.6667, 0.6667, 0.168], ["Ga", 0.8333, 1.0, 0.168], ["Ga", 0.6667, 0.1667, 0.168], ["Ga", 0.8333, 0.5, 0.168], ["Ga", 0.0, 0.8333, 0.168], ["Ga", 1.0, 0.3333, 0.168], ["N", 0.0, 0.5, 0.1818], ["N", 0.1667, 0.8333, 0.1818], ["N", 0.0, 0.0, 0.1818], ["N", 0.1667, 0.3333, 0.1818], ["N", 0.3333, 0.6667, 0.1818], ["N", 0.3333, 0.1667, 0.1818], ["N", 0.5, 0.5, 0.1818], ["N", 0.6667, 0.8333, 0.1818], ["N", 0.5, 0.0, 0.1818], ["N", 0.6667, 0.3333, 0.1818], ["N", 0.8333, 0.6667, 0.1818], ["N", 0.8333, 0.1667, 0.1818], ["Ga", 0.0, 0.5, 0.224], ["Ga", 0.1667, 0.8333, 0.224], ["Ga", 0.0, 0.0, 0.224], ["Ga", 0.1667, 0.3333, 0.224], ["Ga", 0.3333, 0.6667, 0.224], ["Ga", 0.3333, 0.1667, 0.224], ["Ga", 0.5, 0.5, 0.224], ["Ga", 0.6667, 0.8333, 0.224], ["Ga", 0.5, 0.0, 0.224], ["Ga", 0.6667, 0.3333, 0.224], ["Ga", 0.8333, 0.6667, 0.224], ["Ga", 0.8333, 0.1667, 0.224], ["N", 0.1667, 0.6667, 0.2378], ["N", 0.3333, 1.0, 0.2378], ["N", 0.1667, 0.1667, 0.2378], ["N", 0.3333, 0.5, 0.2378], ["N", 0.5, 0.8333, 0.2378], ["N", 0.5, 0.3333, 0.2378], ["N", 0.6667, 0.6667, 0.2378], ["N", 0.8333, 1.0, 0.2378], ["N", 0.6667, 0.1667, 0.2378], ["N", 0.8333, 0.5, 0.2378], ["N", 0.0, 0.8333, 0.2378], ["N", 1.0, 0.3333, 0.2378], ["H", 0.3333, 1.0, 0.2598], ["H", 0.1667, 0.1667, 0.2598], ["H", 0.3333, 0.5, 0.2598], ["H", 0.5, 0.8333, 0.2598], ["H", 0.6667, 0.6667, 0.2598], ["H", 0.6667, 0.1667, 0.2598], ["H", 0.8333, 0.5, 0.2598], ["H", 0.0, 0.8333, 0.2598], ["H", 1.0, 0.3333, 0.2598], ["O", 0.8612, 0.1459, 0.6415], ["Ta", 0.5914, 0.1645, 0.6757], ["O", 0.2523, 0.0293, 0.9212], ["O", 0.9262, 0.9045, 0.9007], ["O", 0.0242, 0.9157, 0.8465], ["O", 0.1023, 0.5373, 0.7986], ["O", 0.9985, 0.3943, 0.9024], ["O", 0.8309, 0.6223, 0.6425], ["O", 0.1263, 0.2689, 0.7365], ["O", 0.3033, 0.211, 0.6427], ["O", 0.3493, 0.7149, 0.646], ["O", 0.7213, 0.9044, 0.8597], ["O", 0.2473, 0.4604, 0.8199], ["B", 0.3722, 0.1328, 0.9365], ["O", 0.1941, 0.2348, 0.9133], ["Ta", 0.9644, 0.3127, 0.9392], ["O", 0.6585, 0.6486, 0.8812], ["Ta", 0.8369, 0.7893, 0.8681], ["Ta", 0.927, 0.4986, 0.8827], ["O", 0.4903, 0.0311, 0.6422], ["O", 0.3443, 0.1886, 0.9596], ["O", 0.9193, 0.1261, 0.9225], ["O", 0.9001, 0.6618, 0.8687], ["O", 0.6445, 0.3088, 0.6437], ["Ta", 0.3376, 0.8529, 0.6662], ["Ta", 0.3567, 0.3699, 0.8231], ["B", 0.063, 0.3364, 0.7486], ["O", 0.5007, 0.1719, 0.9252], ["O", 0.2006, 0.7688, 0.6961], ["O", 0.1309, 0.3505, 0.959], ["O", 0.5802, 0.1101, 0.8298], ["B", 0.632, 0.2449, 0.9385], ["B", 0.4126, 0.1693, 0.7261], ["O", 0.3066, 0.5409, 0.9126], ["O", 0.3609, 0.3844, 0.6971], ["B", 0.0685, 0.4111, 0.6575], ["O", 0.4948, 0.3032, 0.8249], ["O", 0.4338, 0.9577, 0.7833], ["Ta", 0.1073, 0.0007, 0.8048], ["O", 0.5258, 0.473, 0.6426], ["B", 0.9028, 0.5599, 0.9483], ["O", 0.3947, 0.2721, 0.7382], ["Ta", 0.6797, 0.5089, 0.6648], ["O", 0.8404, 0.1712, 0.9675], ["B", 0.4093, 0.3901, 0.725], ["O", 0.2092, 0.8741, 0.6434], ["O", 0.4958, 0.8808, 0.8624], ["Ta", 0.9387, 0.4339, 0.7755], ["B", 0.5337, 0.5239, 0.8797], ["O", 0.7391, 0.2269, 0.9266], ["Ta", 0.0518, 0.058, 0.9236], ["O", 0.3333, 0.7168, 0.9617], ["Ta", 0.8324, 0.6704, 0.7933], ["O", 0.0068, 0.1474, 0.6802], ["O", 0.6712, 0.6551, 0.684], ["Ta", 0.8851, 0.3919, 0.7065], ["O", 0.2919, 0.913, 0.8373], ["O", 0.0113, 0.8153, 0.7002], ["O", 0.8944, 0.5541, 0.9189], ["O", 0.637, 0.9373, 0.9042], ["B", 0.3564, 0.0013, 0.7689], ["O", 0.3267, 0.7049, 0.8161], ["O", 0.3937, 0.0579, 0.742], ["O", 0.0208, 0.4806, 0.6419], ["Ta", 0.1133, 0.7844, 0.8495], ["B", 0.6922, 0.8487, 0.8307], ["O", 0.8055, 0.3405, 0.7426], ["B", 0.531, 0.5323, 0.7664], ["O", 0.7636, 0.2029, 0.6901], ["O", 0.3166, 0.847, 0.9223], ["O", 0.8674, 0.6405, 0.9629], ["O", 0.4563, 0.486, 0.8549], ["O", 0.2155, 0.1792, 0.8276], ["B", 0.2261, 0.5681, 0.8119], ["O", 0.4413, 0.4516, 0.7876], ["O", 0.9041, 0.5899, 0.7681], ["Ta", 0.3427, 0.4207, 0.9279], ["O", 0.9648, 0.5877, 0.7012], ["B", 0.0617, 0.7233, 0.699], ["O", 0.0422, 0.39, 0.6859], ["O", 0.1861, 0.0917, 0.6941], ["O", 0.0817, 0.5965, 0.8585], ["O", 0.6585, 0.796, 0.6452], ["Ta", 0.2237, 0.2507, 0.6727], ["B", 0.937, 0.0963, 0.6535], ["O", 0.1214, 0.1417, 0.7782], ["O", 0.4459, 0.4951, 0.962], ["O", 0.6664, 0.628, 0.7718], ["O", 0.9844, 0.2819, 0.7727], ["O", 0.4607, 0.1874, 0.6982], ["B", 0.0777, 0.1432, 0.7516], ["O", 0.7521, 0.5218, 0.8189], ["B", 0.2413, 0.9027, 0.9109], ["O", 0.7035, 0.8789, 0.9613], ["Ta", 0.9853, 0.9688, 0.6995], ["O", 0.6148, 0.8728, 0.8125], ["O", 0.959, 0.4764, 0.9605], ["O", 0.5488, 0.0112, 0.962], ["Ta", 0.6933, 0.0167, 0.941], ["O", 0.0287, 0.746, 0.8132], ["O", 0.4799, 0.5148, 0.7384], ["O", 0.2363, 0.9826, 0.7821], ["Ta", 0.6619, 0.305, 0.8292], ["O", 0.1766, 0.8118, 0.9619], ["O", 0.9814, 0.0082, 0.6425], ["Ta", 0.4558, 0.9029, 0.8216], ["O", 0.0606, 0.452, 0.7379], ["O", 0.156, 0.3587, 0.6455], ["B", 0.2769, 0.7888, 0.9496], ["O", 0.7624, 0.361, 0.8654], ["O", 0.9342, 0.8814, 0.7883], ["B", 0.7041, 0.7816, 0.6711], ["O", 0.4892, 0.4384, 0.9031], ["O", 0.9859, 0.0214, 0.7372], ["O", 0.6576, 0.3304, 0.9612], ["O", 0.1477, 0.8398, 0.89], ["O", 0.4936, 0.9725, 0.6907], ["O", 0.7924, 0.3233, 0.8009], ["O", 0.7557, 0.7694, 0.8279], ["B", 0.6124, 0.9085, 0.8758], ["O", 0.7978, 0.8954, 0.6874], ["O", 0.027, 0.0116, 0.9614], ["O", 0.7112, 0.397, 0.6928]]}, "definitions": "The barrier for holes is the channel's valence edge less the insulator's, and that for electrons is the insulator's conduction edge less the channel's. By our own rule, the glass's valence edge passes over one filled level for every 20 anions, which in oxides usually puts it 0.2 to 0.7 eV under the highest, and with nitrogen can put it further. Its conduction edge passes over up to as many empty levels that are spread over fewer than ten atoms.", "run_times": ["r²SCAN and HSE06 on the channel's crystal (4 atoms): 11 s on 16 vCPUs (Intel Xeon).", "melt, quench and vibrations of the glass with PET-MAD, 6 runs (108 atoms): 2,777 to 2,928 s each on 4 vCPUs (AMD EPYC).", "r²SCAN relaxation of the glass in the DFT code, 6 runs (108 atoms): 196 to 463 s each on 16 vCPUs (AMD EPYC).", "levels of the glass in the DFT code, once with HSE06 and twice with dielectric-dependent PBE0, 6 runs (108 atoms): 207 to 938 s each on 16 vCPUs (AMD EPYC).", "melt and quench of the insulator on the channel with PET-MAD, 10 runs (291 atoms): 809 to 2,109 s each on 16 vCPUs (AMD EPYC, Intel Xeon).", "r²SCAN relaxation of the stack in the DFT code, 10 runs (381 atoms): 459 to 954 s each on 16 vCPUs (AMD EPYC, Intel Xeon)."]}